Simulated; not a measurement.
{"material": "amorphous La₉₀Zr₁₀ oxide", "nominal_atomic_percent": {"La": 35.29, "O": 60.78, "Zr": 3.92}, "how_its_cells_were_made": "The learned potential PET-MAD-S 1.6 cooled 6 melts of about 102 atoms (starting temperature 3600 to 4200 K) at 80 to 830 K/ps, with its pressure corrected to DFT's, to 45% of their starting temperature, and then to 300 K in a few ps. VASP, in r²SCAN+rVV10 without spin, then relaxed each glass's atoms and volume at 0 K. Springs kept the hot anions from pairing. So fast a quench leaves more disorder than a real glass has, and the composition may really crystallise or unmix.", "cell": "Number 4 of 6. One cell's values scatter about the glass's.", "atoms_in_the_cell": {"La": 36, "O": 62, "Zr": 4}, "structure": {"method": "A learned potential's quench, last relaxed in r²SCAN+rVV10 by our DFT code.", "cubic_cell_side_angstrom": 12.051, "positions_angstrom": {"La": [[5.44, 10.21, 6.74], [8.6, 10.35, 3.64], [7.8, 4.39, 6.56], [4.21, 3.45, 6.18], [6.19, 7.13, 9.23], [0.36, 0.28, 10.4], [9.39, 0.73, 0.56], [5.07, 1.41, 0.02], [10.55, 11.57, 6.7], [10.14, 2.75, 9.33], [10.54, 8.03, 1.33], [7.67, 1.86, 3.61], [8.84, 5.74, 3.5], [11.78, 8.52, 4.79], [7.72, 4.16, 0.57], [9.91, 9.91, 10.06], [11.0, 2.45, 4.11], [4.27, 11.15, 2.83], [9.43, 6.33, 10.2], [5.49, 7.17, 4.19], [2.4, 3.82, 9.99], [6.99, 9.55, 0.13], [0.36, 11.05, 1.9], [1.72, 5.3, 3.97], [0.99, 7.11, 10.41], [4.89, 3.9, 2.74], [2.0, 2.05, 2.21], [3.33, 0.45, 8.78], [4.26, 6.02, 11.97], [7.48, 0.2, 9.07], [8.38, 8.19, 6.51], [2.17, 11.89, 5.62], [3.14, 6.63, 7.27], [3.46, 9.9, 11.29], [11.3, 3.98, 0.6], [11.61, 5.76, 6.97]], "O": [[0.69, 2.43, 9.09], [9.36, 0.56, 4.73], [2.07, 4.42, 7.58], [10.85, 9.78, 2.93], [5.27, 7.89, 7.25], [0.92, 11.84, 8.21], [11.76, 1.12, 2.13], [7.8, 10.44, 7.65], [5.27, 8.21, 11.17], [10.93, 7.97, 11.15], [8.12, 11.28, 11.09], [6.44, 5.19, 10.68], [0.75, 7.61, 2.67], [9.31, 2.81, 1.88], [3.97, 5.63, 5.22], [11.09, 1.97, 11.4], [10.81, 3.48, 7.32], [4.16, 1.33, 2.1], [7.4, 6.31, 5.24], [9.99, 0.31, 9.01], [7.71, 2.67, 8.33], [3.41, 6.02, 9.73], [8.06, 8.34, 10.33], [2.49, 10.02, 1.39], [7.84, 11.96, 2.16], [4.53, 11.61, 5.14], [5.71, 4.63, 7.82], [1.32, 7.7, 8.18], [1.23, 6.82, 5.63], [4.0, 3.68, 0.3], [6.09, 3.19, 4.88], [4.54, 2.48, 9.51], [0.4, 3.85, 2.62], [10.19, 6.82, 5.28], [0.4, 4.01, 5.43], [6.84, 9.14, 4.89], [3.06, 10.31, 7.47], [0.6, 10.22, 5.99], [2.98, 3.22, 3.98], [3.59, 6.23, 2.29], [9.01, 3.74, 4.59], [1.14, 4.93, 11.52], [0.12, 1.23, 5.8], [6.48, 2.64, 1.71], [3.92, 8.8, 3.42], [11.38, 5.78, 9.26], [6.64, 5.58, 2.42], [2.68, 0.49, 11.07], [1.37, 9.83, 10.11], [11.06, 9.56, 8.15], [8.36, 6.26, 8.09], [9.81, 5.83, 1.27], [2.64, 7.73, 0.08], [10.99, 11.04, 11.98], [7.07, 2.27, 10.98], [8.4, 8.68, 1.84], [9.41, 4.18, 11.0], [2.05, 12.0, 3.31], [5.31, 11.46, 8.96], [2.7, 1.79, 6.91], [5.13, 10.99, 0.5], [9.82, 9.67, 5.52]], "Zr": [[0.79, 2.75, 7.04], [6.25, 3.51, 9.49], [2.59, 8.05, 2.08], [1.12, 9.76, 8.06]]}}, "density": {"method": "The volume that VASP's r²SCAN+rVV10 gave after the learned potential's quench.", "known_error": "It was 4% from the measured density (root mean square) in 45 oxide glasses and dense films.", "g_per_cm3": 6.03}, "thermal_conductivity": {"method": "Calculated by the harmonic theory of Allen and Feldman, in r²SCAN+rVV10 without spin, by our plane-wave PAW DFT code. That relaxed the cell's atoms again at its volume, to 0.003 eV/Å, and found its force constants by perturbation theory, at 500 eV and Γ. They were interpolated to 4×4×4 wavevectors, with the long-ranged forces of the Born charges. A mode's diffusivity sums its couplings to the others by the heat flux, and we gave that sum's delta function a Gaussian's standard deviation of 0.8 meV, which is four spacings of the lower half of the modes. The modes have Bose–Einstein statistics, and the structure is frozen at every temperature. Anharmonicity, the long free paths of sound waves, any electrons' heat and a film's interfaces are left out.", "known_error": "It usually reads low, and it failed its check on films. For about 55 bulk oxide glasses at room temperature, it gave a median 0.8 of the measured value, and 0.65 to 1.1 for eight in ten. About a quarter of those were measured as diffusivities, which we multiplied by our own heat capacities. For 19 oxide and nitride films the median was 0.8 too, but that range was 0.5 to 1.6, and it predicted the changes between one laboratory's films no better than assuming none. In–Zn and In–Ga–Zn oxides read 0.45 to 0.75, and no oxide of Hf or Zr could be checked. Other temperatures are nearly unchecked, and the cold values can be much lower still, as Si₃N₄'s was at 100 K.", "cautions": ["Some of these results are doubtful; see the notes after them."], "at_300_k_w_per_m_k": 0.732, "along_x_y_and_z_at_300_k_w_per_m_k": [0.761, 0.715, 0.722], "by_temperature_w_per_m_k": {"100 K": 0.444, "150 K": 0.57, "200 K": 0.649, "250 K": 0.7, "300 K": 0.732, "400 K": 0.77, "500 K": 0.789, "600 K": 0.801}, "notes_on_the_results": {"cautions": ["In this cell, the Bragg reflections are near or over our limit for a glass, so there may be some crystalline order.", "In this cell, some interpolated modes away from Γ are imaginary, and are left out."]}}, "dielectric_response": {"method": "Perturbation theory in r²SCAN+rVV10 by our DFT code, on a shifted 2×2×2 mesh, with the ions' part from the harmonic modes at Γ. One soft mode can dominate that part in a cell.", "known_error": "These weren't themselves checked against measurements. In 356 oxide cells both constants were a median 2% above those of a method in VASP, whose static constant erred by about 25% against measured oxides. That one was 1.6 to 1.8 times too high for five of nine films with much La or Zr, and only 0.4 to 0.6 of the four highest measured constants, those of Nb₂O₅, SrTa₂O₆, LaLuO₃ and a bismuth borate.", "electronic_dielectric_constant": 4.26, "static_dielectric_constant": 25.6, "mean_born_charges_e": {"La": 4.04, "O": -2.65, "Zr": 4.66}}, "notes_on_the_results": {"remarks": ["2 of the 6 melts showed Bragg peaks at first, and ended amorphous only when cooled again, faster."]}, "run_times": ["r²SCAN+rVV10 relaxation, perturbation theory with a field and Allen–Feldman sums in our DFT code (102 atoms): 794 s on 16 vCPUs (AMD EPYC)."]}